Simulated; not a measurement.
{"formula": "SnB2O3F2", "space_group": "P31m", "property": "point defect", "of": {"defect": "F vacancy"}, "method": {"name": "DD-RSH-CAM supercell at one k-point, with the atoms held where r²SCAN+rVV10 left them after a search in PBEsol, and corrected for its size", "program": "VASP 6.6.1, with our DFT code for the band gap and the permittivities, and pydefect 0.10.1 for the correction", "known_error": "Seven anion vacancies' levels were 0.2 eV from measured ones on average."}, "notes": ["Charges from +1 to −3 were calculated, in a supercell of 96 atoms whose images lie 10.1 Å apart. There, at one mean-value k-point, away from Γ, VASP relaxed eleven defect structures with PBEsol, and then, with r²SCAN+rVV10, the best at each charge that the defect held. A relaxation stops, often at its first step in the second functional, once it is predicted to gain under 4 meV more in the first or 8 meV in the second, and that gain is counted. One that runs out of steps may have up to 50 meV left. The size correction (after Kumagai and Oba) uses a static permittivity of 8.9 to 12.7 by axis.", "A charge more negative than −1 would be unusual for this defect, and isn't counted.", "Only the nearest neighbours are listed, so longer bonds may be left out.", "In our tests on nine oxides of Zn, Cd or main-group metals, DD-RSH-CAM's gap was always wider than the measured one, by 0.7 eV on average. So this gap may be too wide, and levels may lie nearer one edge or both than is given.", "The remaining notes are on the crystal's structure and ground state.", "The gap in r²SCAN+rVV10 is typically 20 to 30% too narrow, by our tests."], "caution": "Some of these results are doubtful; see the notes after them.", "structure": {"cell": {"a": 4.497, "c": 4.67}, "sites": [["Sn", "1a", 0, 0, 0], ["B", "2b", "1/3", "2/3", 0.4104], ["O", "3c", 0.3924, 0, 0.3059], ["F", "2b", "1/3", "2/3", 0.7148]], "relaxed_in": "r²SCAN+rVV10", "starting_structure": "a calculated one from the Open Quantum Materials Database"}, "values": {"host_band_gap_eV": 7.18, "stable_charges": [1, -1], "further_charges_may_be_stable": true, "transition_levels": [{"charges": "+1/-1", "above_valence_band_eV": 5.06, "below_conduction_band_eV": 2.12}]}, "ground_state": {"method": "r²SCAN+rVV10", "program": "our DFT code", "energy_above_hull_meV_per_atom": 0, "magnetic_order": "none"}, "notes_on_the_results": {"notes": ["VASP then ran DD-RSH-CAM on five of the defect's structures and on the perfect cell, with the atoms held. Those are the states that were stable in r²SCAN or might become so, and the hybrid hasn't tested any other charge. The valence-band top is the perfect cell's highest level, moved by r²SCAN's step from its k-point to the true top, and the gap of 7.2 eV is DD-RSH-CAM's by our DFT code. These values leave out spin–orbit coupling, which narrows the ground state's gap by 0.05 eV. DD-RSH-CAM's share of exact exchange falls from 100% at short range to 30% at long range, which is the inverse of the crystal's electronic permittivity, and is half way between at 0.3 Å.", "The study in r²SCAN has these doubts. At a charge of −3, but for the move of the conduction-band bottom to HSE06's, electrons are bound hardly more deeply than in the perfect crystal, if at all, and may lie on the host. So that charge isn't counted. With the Fermi level at the conduction-band bottom, O on F's site and a distant vacancy of O together cost 1.1 eV less, so there this vacancy may turn into such a pair. Whether a charge more negative than −1 is stable isn't known, since that turns on an energy that this method can't give. The hybrid ran only on its structures, so a level beside a charge of −3 isn't settled here either.", "As the Fermi level rises through the gap, the defect's charge seems to go from +1 to −1, then −3. (+1/−1) lies 5.06 eV above the valence-band top and 2.12 eV below the conduction-band bottom. It takes more than one electron at once (negative U), and there the charge 0 lies 0.32 eV higher. (−1/−3) isn't settled, and came out 5.59 eV above the valence-band top and 1.59 eV below the conduction-band bottom. It takes more than one electron at once (negative U), and there the charge −2 lies 0.16 eV higher.", "Counting from the valence-band top, the study from r²SCAN+rVV10's energies, in HSE06's gap of 5.8 eV, has (+1/−1) at 4.05 eV; (−1/−3) at 4.68 eV. That puts (+1/−1) 1.75 eV and (−1/−3) 1.12 eV below HSE06's conduction-band bottom. Not all of that study's levels are settled.", "At a charge of +1, its nearest B (at first 1.42 Å away) moves about 0.55 Å outwards. At a charge of −1, its nearest B (at first 1.42 Å away) moves about 0.2 Å inwards. At a charge of −3, one Sn atom nearby moves 1.5 Å towards the site, and then has 2 F at 2.37 to 2.44 Å, 1 B at 2.39 Å and 1 O at 2.90 Å.", "At a charge of 0, DD-RSH-CAM leaves a force of 0.8 eV/Å, net of any in the perfect cell, on an atom of a localised state that misses being stable by 0.32 eV, so that state might gain up to some tenths of an eV by relaxing.", "At a charge of −3 the defect has more electrons than its kind usually holds. The extra electrons may be trapped on the host's atoms beside it, and no run shows whether they would be lower if trapped far away."]}, "run_times": {"this_property": ["Our DFT code, r²SCAN DFPT permittivity and Born charges with their ground state (8 atoms, 5×5×5 k-mesh, further k-points of its own for the field's response): 7 s on 4 vCPUs (AMD EPYC).", "Our DFT code, RPA@r²SCAN dielectric matrix at one q-point with its ground state (8 atoms, 2×2×2 k-mesh, 734 empty bands, 150 eV screening cutoff): 12 s on 4 vCPUs (Intel Xeon).", "Our DFT code, DD-RSH-CAM single point (8 atoms, 81 k-points): 17 s on 16 vCPUs (Intel Xeon).", "Our DFT code, DD-RSH-CAM's screened stand-in single point with band energies (8 atoms, 81 k-points, bands at 3 k-points): 27 s on 16 vCPUs (Intel Xeon).", "Our DFT code, r²SCAN single point (8 atoms, 5×5×5 k-mesh): 3 s on 4 vCPUs (Intel Xeon 6975P-C).", "Our DFT code, r²SCAN single point (8 atoms, 648 k-points): 11 s on 4 vCPUs (Intel Xeon).", "Our DFT code, r²SCAN single point with band energies, 3 runs (8 atoms): from 6 s (5×5×5 k-mesh, bands at 24 k-points) to 11 s (5×5×5 k-mesh, bands at 108 k-points) on 4 vCPUs (Intel Xeon), summing to 24 s.", "Our DFT code, HSE06 single point with band energies (8 atoms, 81 k-points, bands at 3 k-points): 16 s on 16 vCPUs (Intel Xeon).", "Our DFT code, r²SCAN DFPT Γ-point phonons, permittivity and Born charges with their ground state (8 atoms, 5×5×5 k-mesh, further k-points of its own for the field's response): 33 s on 4 vCPUs (Intel Xeon).", "pydefect, finite-size charge corrections, 16 runs: 2 to 3 s each on 4 vCPUs, summing to 39 s.", "Its runs, timed or not, include those on the perfect crystal, and the semilocal search for the defect's structures."]}}